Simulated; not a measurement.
{"material": "amorphous Hf₀.₆Sc₀.₄O₁.₈ on Si", "family": "amorphous insulators on silicon, germanium and other cubic channels", "design": {"channel": "Si", "host": "Hf", "guest": "Sc", "share": 0.4, "nitrogen": 0}, "what": "one cell of amorphous Hf₀.₆Sc₀.₄O₁.₈", "formula": "Hf21Sc14O63", "method": "Quenched from the melt with the learned potential PET-MAD, which also gave the vibrations, and relaxed with its cell in r²SCAN (our DFT code). The gap with vibrations is from one snapshot, so its difference from the gap at rest is noisy. A gap is at Γ. It passes over one filled level for every 20 anions, and up to as many empty ones that are spread over fewer than ten atoms. The optical permittivity is from r²SCAN in VASP.", "check_against_measurements": {"summary": "This method failed its check, against internal photoemission from one group on 12 channels and photoemission from seven groups on silicon. Between channels, a change in the insulator's conduction edge over the channel's valence edge was 0.68 eV off (root mean square), where 0.5 was allowed and predicting no change gives 0.70. A change of insulator was 0.69 eV off for electrons, against 0.64, and 0.87 for holes, against 0.92. Without silica, both were about twice as far off as predicting no change. Against internal photoemission, the conduction edges of insulators other than silica lay 0.5 eV too low on silicon, on average, and 0.5 eV too high on germanium. Barriers for holes were 0.7 eV too high on average, and Al₂O₃'s and HfO₂'s on silicon 0.9 to 2.3 eV too high. Nine of the alloy channels weren't compared, SiGe among them. The channel's gap, which the barrier for electrons subtracts, is unchecked, as are the density, the permittivity and the bonds.", "properties": {}}, "caveats": ["By our own rule, a cell is partly crystallised if its cations' strongest Bragg peak is over half a perfect crystal's. Glassy ones have 0.15 to 0.4 of it, and some lie between.", "The hybrid's gaps of these glasses can miss those of real films by about 2 eV either way. Silica's is 9.9 eV against a measured 8.9 (Afanas'ev and Stesmans, 2000)."], "quench_ps": 13.8, "partly_crystallised": false, "density_g_cm3": 6.873, "optical_permittivity_zz": 3.986, "gap_ev": {"r2scan": 4.589, "hse06": 5.758, "dielectric_dependent_pbe0": 6.531, "dielectric_dependent_pbe0_with_vibrations": 6.272}, "cations": {"Hf": {"anions_around": 6.095, "median_bond_angstrom": 2.085}, "Sc": {"anions_around": 5.714, "median_bond_angstrom": 2.092}}, "largest_force_left_ev_angstrom": 0.056, "structure_from_learned_potential": {"lattice_angstrom": [[10.907, 0.0, 0.0], [0.0, 10.907, 0.0], [0.0, 0.0, 10.907]], "sites_fractional": [["Hf", 0.8045, 0.565, 0.6536], ["Hf", 0.785, 0.0929, 0.623], ["Hf", 0.9567, 0.5346, 0.3847], ["Sc", 0.2714, 0.5901, 0.4104], ["Sc", 0.4801, 0.0729, 0.3386], ["O", 0.8919, 0.8094, 0.61], ["O", 0.6806, 0.6698, 0.2132], ["Hf", 0.6106, 0.1708, 0.0996], ["O", 0.7601, 0.0651, 0.0621], ["O", 0.1541, 0.7388, 0.8053], ["O", 0.8657, 0.2519, 0.8939], ["O", 0.6343, 0.4334, 0.2569], ["O", 0.8814, 0.5279, 0.1218], ["Hf", 0.2944, 0.2535, 0.5581], ["O", 0.5603, 0.4193, 0.4696], ["O", 0.4554, 0.2102, 0.4666], ["O", 0.9245, 0.6567, 0.7827], ["O", 0.0815, 0.1577, 0.8931], ["Sc", 0.1155, 0.0369, 0.6532], ["O", 0.1817, 0.2676, 0.1789], ["Sc", 0.5949, 0.6888, 0.8737], ["O", 0.2524, 0.5489, 0.0912], ["Hf", 0.3316, 0.7924, 0.7858], ["O", 0.5658, 0.0073, 0.1929], ["Sc", 0.4701, 0.5338, 0.646], ["O", 0.8698, 0.4102, 0.7269], ["Sc", 0.5542, 0.2794, 0.6221], ["Hf", 0.544, 0.8303, 0.5818], ["O", 0.8131, 0.9028, 0.2496], ["O", 0.4808, 0.6558, 0.5113], ["O", 0.3568, 0.8461, 0.6113], ["O", 0.7583, 0.5376, 0.915], ["O", 0.7207, 0.2416, 0.5369], ["O", 0.0345, 0.0671, 0.3311], ["O", 0.2182, 0.6265, 0.5777], ["Sc", 0.6058, 0.6097, 0.376], ["Hf", 0.0712, 0.7123, 0.6438], ["O", 0.3168, 0.807, 0.9772], ["O", 0.9573, 0.1332, 0.6724], ["O", 0.1196, 0.5531, 0.3119], ["Hf", 0.1519, 0.0878, 0.1948], ["O", 0.9499, 0.7199, 0.3418], ["O", 0.8286, 0.0231, 0.457], ["O", 0.6236, 0.9941, 0.6172], ["Hf", 0.1371, 0.8697, 0.9666], ["Hf", 0.1939, 0.3878, 0.0461], ["Sc", 0.5612, 0.0435, 0.798], ["Hf", 0.8675, 0.074, 0.2544], ["O", 0.0478, 0.7077, 0.0327], ["O", 0.2334, 0.0806, 0.5135], ["Hf", 0.447, 0.3727, 0.3316], ["O", 0.222, 0.968, 0.797], ["O", 0.7251, 0.1979, 0.2693], ["O", 0.4157, 0.1402, 0.7273], ["O", 0.7253, 0.7917, 0.9585], ["O", 0.9821, 0.098, 0.1076], ["Sc", 0.675, 0.8446, 0.1339], ["Sc", 0.4032, 0.9546, 0.0917], ["O", 0.1197, 0.8733, 0.5601], ["O", 0.5135, 0.8603, 0.7961], ["O", 0.2431, 0.7621, 0.3362], ["O", 0.3153, 0.0154, 0.2733], ["O", 0.5401, 0.5766, 0.0149], ["O", 0.768, 0.5366, 0.4622], ["Hf", 0.7266, 0.3587, 0.8458], ["Sc", 0.0155, 0.2902, 0.7834], ["Hf", 0.6963, 0.5191, 0.1032], ["O", 0.7732, 0.008, 0.8014], ["O", 0.1804, 0.2302, 0.7017], ["O", 0.6825, 0.7063, 0.7059], ["O", 0.3955, 0.3717, 0.6566], ["O", 0.9775, 0.5652, 0.5627], ["O", 0.4287, 0.6359, 0.7879], ["O", 0.4653, 0.9193, 0.4337], ["O", 0.6353, 0.4556, 0.7021], ["O", 0.6549, 0.2087, 0.7605], ["O", 0.9111, 0.3616, 0.3582], ["Hf", 0.9493, 0.5753, 0.9567], ["Hf", 0.277, 0.9055, 0.4488], ["Hf", 0.2775, 0.1474, 0.863], ["Sc", 0.8253, 0.8286, 0.7987], ["O", 0.6583, 0.3351, 0.0204], ["O", 0.6746, 0.7778, 0.4504], ["O", 0.058, 0.4322, 0.923], ["O", 0.4258, 0.5549, 0.2857], ["O", 0.2469, 0.0416, 0.0232], ["O", 0.9744, 0.9135, 0.8852], ["Hf", 0.9048, 0.0802, 0.9393], ["Hf", 0.8402, 0.8405, 0.4321], ["O", 0.474, 0.2325, 0.2173], ["Hf", 0.7369, 0.3435, 0.3874], ["O", 0.4945, 0.0832, 0.9731], ["Sc", 0.0945, 0.7243, 0.219], ["Sc", 0.4038, 0.6448, 0.1109], ["O", 0.3101, 0.3074, 0.941], ["O", 0.2872, 0.3869, 0.4265], ["O", 0.1229, 0.8928, 0.1505], ["O", 0.4953, 0.8021, 0.1234]]}, "structure_after_r2scan": {"lattice_angstrom": [[11.395, -0.191, 0.027], [-0.191, 11.091, -0.222], [0.027, -0.222, 10.302]], "sites_fractional": [["Hf", 0.814, 0.5653, 0.668], ["Hf", 0.7793, 0.1015, 0.6461], ["Hf", 0.9447, 0.5395, 0.359], ["Sc", 0.2706, 0.5758, 0.4094], ["Sc", 0.4859, 0.0719, 0.3344], ["O", 0.9054, 0.8235, 0.617], ["O", 0.6602, 0.6708, 0.223], ["Hf", 0.6203, 0.1646, 0.0954], ["O", 0.7768, 0.0853, 0.0723], ["O", 0.1457, 0.7514, 0.7958], ["O", 0.8514, 0.2245, 0.852], ["O", 0.6386, 0.4329, 0.2646], ["O", 0.8831, 0.547, 0.1571], ["Hf", 0.3041, 0.2465, 0.5669], ["O", 0.5657, 0.4236, 0.4841], ["O", 0.465, 0.2135, 0.4654], ["O", 0.9289, 0.6622, 0.7983], ["O", 0.0649, 0.1884, 0.9068], ["Sc", 0.0874, 0.0466, 0.574], ["O", 0.191, 0.2588, 0.1879], ["Sc", 0.575, 0.7198, 0.8921], ["O", 0.2822, 0.5219, 0.0946], ["Hf", 0.3213, 0.7594, 0.7521], ["O", 0.5723, 0.0004, 0.1856], ["Sc", 0.493, 0.5258, 0.6681], ["O", 0.8767, 0.4129, 0.7262], ["Sc", 0.5595, 0.2823, 0.6255], ["Hf", 0.5411, 0.8412, 0.571], ["O", 0.8137, 0.9083, 0.2489], ["O", 0.4914, 0.6582, 0.5392], ["O", 0.3562, 0.8649, 0.601], ["O", 0.785, 0.5195, 0.9309], ["O", 0.727, 0.2532, 0.5568], ["O", 0.0286, 0.0751, 0.3639], ["O", 0.2278, 0.6511, 0.5844], ["Sc", 0.61, 0.6027, 0.3959], ["Hf", 0.0642, 0.7294, 0.6259], ["O", 0.3096, 0.839, 0.934], ["O", 0.9529, 0.1433, 0.6455], ["O", 0.1136, 0.5574, 0.3188], ["Hf", 0.1514, 0.0869, 0.2175], ["O", 0.9502, 0.7282, 0.3441], ["O", 0.8202, 0.0217, 0.4693], ["O", 0.6132, 0.0098, 0.6126], ["Hf", 0.1325, 0.8697, 0.9629], ["Hf", 0.1928, 0.3744, 0.0459], ["Sc", 0.5175, 0.0483, 0.7811], ["Hf", 0.8651, 0.0798, 0.2697], ["O", 0.0709, 0.7021, 0.043], ["O", 0.2456, 0.0815, 0.4757], ["Hf", 0.4575, 0.3669, 0.3365], ["O", 0.1476, 0.9926, 0.7529], ["O", 0.7186, 0.191, 0.2861], ["O", 0.3789, 0.1334, 0.7152], ["O", 0.7222, 0.7949, 0.9771], ["O", 0.9912, 0.0973, 0.1269], ["Sc", 0.6636, 0.8417, 0.1518], ["Sc", 0.4002, 0.9512, 0.0697], ["O", 0.1227, 0.8647, 0.5031], ["O", 0.5056, 0.8547, 0.7756], ["O", 0.2736, 0.7414, 0.3132], ["O", 0.329, 0.0089, 0.2532], ["O", 0.5545, 0.5662, 0.0122], ["O", 0.7713, 0.5385, 0.4667], ["Hf", 0.7345, 0.3509, 0.8477], ["Sc", 0.0049, 0.2904, 0.7636], ["Hf", 0.6982, 0.5203, 0.1068], ["O", 0.7901, 0.9975, 0.8021], ["O", 0.1618, 0.2369, 0.6758], ["O", 0.6953, 0.6944, 0.733], ["O", 0.4092, 0.3687, 0.67], ["O", 0.9752, 0.5803, 0.5573], ["O", 0.4219, 0.6293, 0.8057], ["O", 0.4735, 0.9079, 0.4092], ["O", 0.6456, 0.4476, 0.7169], ["O", 0.6304, 0.2012, 0.7785], ["O", 0.9048, 0.362, 0.3552], ["Hf", 0.958, 0.5744, 0.9715], ["Hf", 0.2894, 0.8981, 0.4252], ["Hf", 0.2299, 0.1358, 0.8461], ["Sc", 0.8271, 0.823, 0.8159], ["O", 0.6735, 0.3318, 0.0306], ["O", 0.681, 0.7778, 0.4618], ["O", 0.0536, 0.435, 0.9369], ["O", 0.4376, 0.5478, 0.3026], ["O", 0.2294, 0.0405, 0.0131], ["O", 0.9654, 0.9088, 0.9231], ["Hf", 0.9133, 0.0811, 0.9465], ["Hf", 0.8393, 0.8429, 0.4349], ["O", 0.4876, 0.2273, 0.2126], ["Hf", 0.7397, 0.3451, 0.3966], ["O", 0.5, 0.0754, 0.972], ["Sc", 0.1035, 0.7352, 0.2353], ["Sc", 0.4213, 0.6249, 0.1255], ["O", 0.2908, 0.2957, 0.9244], ["O", 0.3023, 0.3847, 0.4331], ["O", 0.1292, 0.8981, 0.1683], ["O", 0.4927, 0.7929, 0.0726]]}, "run_times": ["r²SCAN and HSE06 on the channel's crystal in our DFT code (8 atoms): 26 s on 16 vCPUs (Intel Xeon).", "melt, quench and vibrations of the glass with PET-MAD, 6 runs (98 atoms): 1,134 to 1,281 s each on 4 vCPUs (Intel Xeon).", "r²SCAN relaxation of the glass in our DFT code, 6 runs (98 atoms): 154 to 332 s each on 16 vCPUs (AMD EPYC, Intel Xeon).", "levels of the glass in our DFT code, once with HSE06 and twice with dielectric-dependent PBE0, 6 runs (98 atoms): 350 to 711 s each on 16 vCPUs (AMD EPYC, Intel Xeon).", "melt and quench of the insulator on the channel with PET-MAD, 10 runs (216 atoms): 614 to 1,482 s each on 16 vCPUs (AMD EPYC, Intel Xeon).", "r²SCAN relaxation of the stack in our DFT code, 10 runs (216 atoms): 153 to 453 s each on 16 vCPUs (AMD EPYC, Intel Xeon)."]}